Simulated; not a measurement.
{"material": "amorphous SiO₂/largely crystalline HfO₂ with an oxide layer of 75% Ca and 25% P", "family": "dipole layers between amorphous silica and largely crystalline hafnia", "design": {"dopant": "P", "codopant": "Ca", "share": 75}, "added_cations_1e14_per_cm2": {"Ca": 5.44, "P": 1.81}, "method": "Learned potentials made this structure. NEP89 quenched the two films, and PET-MAD relaxed them, and then, with every mass set to 25 u, melted the middle of the stack at 5000 K, held it at 3200 K for 4.5 ps, cooled it to 1400 K in 9 ps and then to 100 K, and relaxed it. r²SCAN at 500 eV (PAW, Γ point, dipole correction) then relaxed it for up to 12 steps, towards 0.12 eV/Å. Atoms tagged 0 stayed where the potentials put them, and those tagged 2 moved as one body. The undoped stacks' and crystalline oxides' values were calculated beforehand in the DFT code, with the same PAW files. A threshold shift is the vacuum step of a blank, which is the same stack with a layer of HfO₂, less this stack's. In trials with P alone, no chain of bonds joined the silica to the hafnia in 3 of 16 cells. The shift of such a cell is that of two separate faces with the oxide between them, and not of a bonded gate stack.", "check_against_measurements": "This method missed its check: for six elements, differences between mean shifts were 0.32 V off, where 0.25 was allowed and predicting no change gives 0.44. That supports a large change's direction, and not its size. The other quantities are unchecked. No measured shift was compared for Ca. No measured shift was compared for P.", "limits": "There is no silicon channel, gate metal or fixed charge, and the layer was put at the interface by hand. The potentials have no explicit long-range electrostatics. PET-MAD's energies favour large dipoles more than r²SCAN's do, so it probably exaggerates differences between layers. The slab's free faces can set its gap. The melt's height is fixed by an assumed volume for each oxide, which the added thickness mostly repeats.", "note": "This is one small glass. Its step scatters from glass to glass by 0.6 to 1.2 V, depending on the layer, so only the mean of many is a prediction. A state's shares are as the DFT code divides it among the atoms, and another division would give other shares.", "zero_of_the_shifts": "The blank only adds HfO₂ to HfO₂, which should shift nothing, yet its vacuum step lies 0.26 ± 0.05 V from that of the stack with no layer, for an unknown cause. So the zero of these shifts is unsure by about that much, and those from the blank were mostly more negative than the measured ones.", "threshold_shift_of_all_cells_V": {"mean": -0.69, "standard_error": 0.088, "cells": 128, "mean_from_the_stack_with_no_layer": -0.425}, "r2SCAN": {"vacuum_step_hafnia_less_silica_eV": -2.171, "slab_gap_eV": 3.319, "highest_filled_state_shares": {"O": 0.95, "Si": 0.04, "Hf": 0.0, "Ca": 0.01, "P": 0.0}, "lowest_empty_state_shares": {"O": 0.4, "Si": 0.0, "Hf": 0.6, "Ca": 0.0, "P": 0.0}, "threshold_shift_V": 0.244, "largest_force_left_eV_per_angstrom": 0.089, "dopants": {"Ca": {"effective_coordination_number": 4.57, "oxygen_bond_angstrom": 2.279, "share_of_its_oxygens_on_Si": 0.36, "share_of_its_oxygens_on_Hf": 0.55}, "P": {"effective_coordination_number": 3.91, "oxygen_bond_angstrom": 1.536, "share_of_its_oxygens_on_Si": 0.12, "share_of_its_oxygens_on_Hf": 0.62}}, "Si_O_Si_bridges": 43, "oxygens_on_one_Si": 10, "O_O_bonds": 0}, "structure_from_the_learned_potentials": {"cell_angstrom": [10.5, 10.5, 29.0], "elements": "O O O O Si O O Si Si Si O O Si O O O O Si Si O O O O O Si Si O Si O O O O O Si Si Si O Si Si Si Si O O O O O O Si O O O O O O O O O O Si Si Si O O Si O O Si O O O Si O O O O O Hf O O Hf O O O O Hf O O O O O O O Hf O Hf O Hf O O Hf O O Hf Hf Hf Hf O Hf Hf O O Hf O O Hf O O O O O O Hf Hf O Hf O O O O O Hf Hf Hf O O Hf O Hf O O Hf O O O Ca Ca O O O P O O O Ca P O Ca O Ca Ca O O O", "tags": "1011010000011000100100010110010101111111100011011001010111101110100100012111122221221221111122111222111211122112121221212111211212122222122112221111111111111111111", "positions_angstrom": [[1.225, 5.724, 10.611], [8.428, 9.501, 7.378], [1.266, 2.583, 9.567], [10.29, 5.702, 13.053], [6.46, 1.243, 5.901], [8.83, 8.18, 11.751], [7.334, 5.438, 5.618], [0.918, 10.482, 6.415], [5.293, 10.36, 8.146], [8.407, 6.592, 6.076], [3.147, 2.494, 5.984], [7.266, 6.077, 11.145], [8.134, 9.677, 11.917], [2.041, 4.934, 5.954], [6.105, 4.55, 7.868], [6.341, 0.931, 7.494], [5.405, 0.005, 9.725], [0.314, 2.493, 8.228], [7.405, 8.448, 8.073], [1.963, 10.36, 9.857], [0.814, 1.424, 7.138], [8.409, 8.034, 5.246], [5.873, 8.886, 7.684], [4.89, 5.379, 10.016], [0.693, 5.272, 6.822], [5.378, 10.449, 11.328], [5.681, 1.424, 11.942], [3.574, 0.929, 6.029], [9.287, 2.164, 8.621], [5.052, 2.818, 9.808], [3.861, 0.274, 7.505], [3.919, 9.994, 11.766], [2.281, 0.068, 5.517], [1.798, 9.013, 8.946], [1.071, 5.229, 12.189], [8.282, 7.176, 10.574], [2.324, 6.017, 12.816], [0.446, 6.574, 9.474], [8.814, 1.742, 10.184], [5.77, 5.559, 11.423], [2.316, 10.217, 11.44], [7.872, 6.982, 7.568], [10.147, 10.115, 5.467], [5.003, 0.852, 5.231], [6.51, 9.464, 11.903], [3.147, 8.197, 8.99], [0.218, 3.897, 7.487], [6.058, 2.721, 11.094], [1.84, 1.19, 11.944], [9.927, 5.966, 6.051], [1.153, 6.205, 8.05], [4.969, 6.523, 12.383], [7.592, 0.254, 5.241], [0.582, 9.592, 14.698], [3.555, 4.084, 7.995], [7.523, 2.657, 10.455], [0.706, 4.351, 19.727], [5.909, 4.038, 12.028], [1.031, 2.375, 11.184], [6.264, 4.364, 6.236], [1.924, 5.987, 16.767], [8.493, 0.202, 10.667], [0.631, 8.135, 9.72], [4.898, 4.13, 8.908], [9.929, 2.188, 11.264], [6.743, 2.852, 5.786], [3.355, 4.049, 6.369], [1.388, 3.652, 12.102], [0.94, 9.397, 7.619], [4.732, 4.597, 5.681], [8.635, 9.6, 5.768], [7.517, 8.272, 9.656], [4.614, 9.553, 21.954], [0.599, 6.113, 17.731], [1.341, 2.207, 15.351], [5.755, 9.446, 18.002], [9.661, 4.304, 18.425], [7.383, 0.807, 23.713], [2.085, 9.551, 21.747], [0.843, 2.553, 23.336], [7.382, 7.809, 23.725], [6.023, 0.809, 19.902], [7.382, 4.302, 23.719], [4.939, 4.307, 23.762], [7.015, 9.558, 19.651], [4.939, 7.801, 23.764], [4.618, 2.555, 21.948], [8.473, 7.778, 20.032], [8.489, 0.75, 20.103], [8.493, 4.36, 20.121], [3.253, 4.366, 20.046], [8.419, 9.542, 18.153], [6.088, 2.554, 23.342], [9.861, 9.553, 21.956], [4.572, 4.131, 18.338], [5.901, 7.732, 19.826], [7.062, 2.525, 19.656], [4.941, 0.806, 23.764], [7.334, 6.062, 21.764], [6.086, 9.553, 23.345], [8.564, 5.998, 18.141], [3.22, 7.807, 20.014], [9.606, 0.734, 18.356], [0.837, 6.054, 23.338], [1.967, 2.542, 19.63], [1.841, 9.579, 19.577], [8.609, 2.586, 18.284], [3.5, 7.804, 22.233], [6.082, 6.054, 23.345], [0.664, 7.757, 19.719], [5.957, 4.36, 19.861], [8.747, 7.805, 22.247], [5.855, 2.684, 18.0], [7.332, 9.555, 21.76], [7.159, 6.071, 19.699], [4.616, 6.056, 21.945], [10.195, 4.307, 23.766], [9.311, 7.863, 16.078], [2.136, 7.807, 23.711], [3.231, 2.64, 18.099], [9.863, 6.057, 21.952], [1.837, 6.106, 19.709], [9.272, 9.712, 15.208], [3.134, 0.786, 20.102], [3.502, 4.305, 22.23], [3.09, 9.469, 17.949], [1.975, 4.4, 16.283], [2.089, 2.556, 21.747], [0.674, 2.724, 17.743], [2.136, 4.301, 23.704], [4.516, 7.977, 18.288], [3.504, 0.804, 22.23], [8.75, 4.306, 22.245], [10.196, 0.805, 23.765], [9.865, 2.557, 21.952], [0.841, 9.551, 23.337], [0.453, 9.546, 17.97], [8.753, 0.805, 22.242], [2.136, 0.802, 23.701], [5.871, 6.036, 17.951], [9.654, 7.869, 18.206], [2.086, 6.06, 21.752], [10.194, 7.802, 23.769], [7.338, 2.56, 21.758], [3.895, 5.917, 14.226], [1.623, 0.104, 16.219], [9.611, 0.747, 16.344], [9.376, 6.304, 9.761], [3.08, 6.107, 17.971], [5.717, 6.022, 16.377], [4.918, 7.323, 16.167], [0.705, 0.915, 19.613], [4.771, 4.8, 16.214], [9.052, 5.779, 14.958], [0.868, 3.268, 16.266], [6.93, 5.888, 15.526], [4.575, 0.821, 18.261], [1.79, 8.864, 12.067], [3.255, 7.235, 10.981], [0.963, 7.714, 13.643], [10.028, 4.037, 16.114], [8.52, 10.129, 13.413], [2.105, 6.913, 15.523]]}, "structure_after_r2SCAN": {"cell_angstrom": [10.5, 10.5, 29.0], "elements": "O O O O Si O O Si Si Si O O Si O O O O Si Si O O O O O Si Si O Si O O O O O Si Si Si O Si Si Si Si O O O O O O Si O O O O O O O O O O Si Si Si O O Si O O Si O O O Si O O O O O Hf O O Hf O O O O Hf O O O O O O O Hf O Hf O Hf O O Hf O O Hf Hf Hf Hf O Hf Hf O O Hf O O Hf O O O O O O Hf Hf O Hf O O O O O Hf Hf Hf O O Hf O Hf O O Hf O O O Ca Ca O O O P O O O Ca P O Ca O Ca Ca O O O", "tags": "1011010000011000100100010110010101111111100011011001010111101110100100012111122221221221111122111222111211122112121221212111211212122222122112221111111111111111111", "positions_angstrom": [[1.309, 5.802, 10.6], [8.428, 9.501, 7.378], [1.257, 2.609, 9.568], [10.386, 5.861, 13.01], [6.46, 1.243, 5.901], [8.837, 8.213, 11.746], [7.334, 5.438, 5.618], [0.918, 10.482, 6.415], [5.293, 10.36, 8.146], [8.407, 6.592, 6.076], [3.147, 2.494, 5.984], [7.33, 6.051, 11.118], [8.154, 9.714, 11.894], [2.041, 4.934, 5.954], [6.105, 4.55, 7.868], [6.341, 0.931, 7.494], [5.43, 0.018, 9.729], [0.314, 2.493, 8.228], [7.405, 8.448, 8.073], [2.0, 10.413, 9.823], [0.814, 1.424, 7.138], [8.409, 8.034, 5.246], [5.873, 8.886, 7.684], [4.91, 5.396, 9.996], [0.693, 5.272, 6.822], [5.416, 10.496, 11.332], [5.74, 1.462, 11.959], [3.574, 0.929, 6.029], [9.287, 2.164, 8.621], [5.046, 2.828, 9.824], [3.861, 0.274, 7.505], [3.945, 10.108, 11.794], [2.281, 0.068, 5.517], [1.814, 9.052, 8.937], [1.146, 5.304, 12.171], [8.315, 7.191, 10.57], [2.419, 6.046, 12.814], [0.481, 6.615, 9.468], [8.811, 1.764, 10.175], [5.818, 5.588, 11.378], [2.354, 10.276, 11.402], [7.872, 6.982, 7.568], [10.147, 10.115, 5.467], [5.003, 0.852, 5.231], [6.53, 9.505, 11.936], [3.17, 8.249, 8.969], [0.218, 3.897, 7.487], [6.073, 2.759, 11.093], [1.839, 1.231, 11.928], [9.927, 5.966, 6.051], [1.153, 6.205, 8.05], [5.058, 6.618, 12.302], [7.592, 0.254, 5.241], [0.778, 9.861, 14.511], [3.555, 4.084, 7.995], [7.535, 2.701, 10.452], [1.062, 4.689, 19.606], [5.903, 4.079, 12.022], [1.014, 2.416, 11.181], [6.264, 4.364, 6.236], [2.254, 6.314, 16.66], [8.48, 0.219, 10.627], [0.647, 8.177, 9.708], [4.898, 4.13, 8.908], [9.921, 2.188, 11.272], [6.743, 2.852, 5.786], [3.355, 4.049, 6.369], [1.353, 3.711, 12.079], [0.94, 9.397, 7.619], [4.732, 4.597, 5.681], [8.635, 9.6, 5.768], [7.512, 8.266, 9.658], [4.968, 9.904, 21.812], [0.935, 6.437, 17.621], [1.666, 2.548, 15.205], [6.108, 9.788, 17.865], [10.024, 4.645, 18.3], [7.737, 1.158, 23.572], [2.439, 9.902, 21.606], [1.197, 2.905, 23.194], [7.737, 8.16, 23.584], [6.384, 1.159, 19.743], [7.736, 4.653, 23.578], [5.294, 4.658, 23.621], [7.371, 9.902, 19.502], [5.293, 8.152, 23.623], [4.972, 2.907, 21.807], [8.828, 8.127, 19.891], [8.848, 1.085, 19.955], [8.852, 4.708, 19.985], [3.612, 4.714, 19.925], [8.764, 9.873, 17.985], [6.442, 2.905, 23.201], [10.215, 9.904, 21.815], [4.927, 4.487, 18.224], [6.253, 8.075, 19.691], [7.423, 2.873, 19.509], [5.295, 1.157, 23.623], [7.688, 6.413, 21.623], [6.44, 9.904, 23.204], [8.905, 6.325, 17.995], [3.573, 8.15, 19.882], [9.958, 1.067, 18.189], [1.192, 6.405, 23.197], [2.328, 2.881, 19.488], [2.193, 9.931, 19.424], [8.975, 2.925, 18.15], [3.854, 8.155, 22.092], [6.436, 6.406, 23.204], [1.017, 8.101, 19.581], [6.314, 4.721, 19.738], [9.101, 8.156, 22.106], [6.22, 3.051, 17.869], [7.686, 9.906, 21.619], [7.506, 6.421, 19.553], [4.971, 6.407, 21.804], [10.549, 4.659, 23.625], [9.651, 8.141, 15.96], [2.49, 8.158, 23.57], [3.594, 3.007, 17.972], [10.217, 6.408, 21.811], [2.183, 6.452, 19.584], [9.505, 9.994, 15.107], [3.493, 1.134, 19.956], [3.857, 4.656, 22.089], [3.438, 9.812, 17.815], [2.306, 4.744, 16.127], [2.444, 2.907, 21.606], [1.042, 3.071, 17.609], [2.49, 4.652, 23.563], [4.858, 8.334, 18.156], [3.859, 1.155, 22.089], [9.105, 4.657, 22.104], [10.55, 1.156, 23.624], [10.219, 2.909, 21.811], [1.195, 9.902, 23.196], [0.804, 9.876, 17.819], [9.107, 1.156, 22.101], [2.49, 1.153, 23.56], [6.217, 6.392, 17.796], [10.005, 8.202, 18.069], [2.441, 6.411, 21.61], [10.548, 8.153, 23.628], [7.692, 2.911, 21.617], [4.053, 6.032, 14.14], [1.917, 0.388, 15.962], [9.945, 1.064, 16.187], [9.423, 6.325, 9.775], [3.416, 6.423, 17.851], [5.974, 6.389, 16.236], [5.16, 7.674, 16.061], [1.06, 1.257, 19.451], [5.064, 5.136, 16.116], [9.239, 6.013, 14.895], [1.205, 3.603, 16.129], [7.134, 6.276, 15.32], [4.934, 1.175, 18.085], [1.861, 8.883, 11.976], [3.314, 7.241, 10.908], [1.098, 7.848, 13.632], [10.362, 4.364, 16.005], [8.601, 10.228, 13.359], [2.419, 7.256, 15.429]]}, "run_times": ["melt and quench of 2 cells with the learned potential PET-MAD, 64 runs (163 atoms): 2,156 to 5,299 s each on 4 vCPUs (AMD EPYC, Intel Xeon).", "r²SCAN relaxation, 128 runs (163 atoms): 114 to 1,486 s each on 16 vCPUs (AMD EPYC, Intel Xeon).", "HSE06 single point, 4 runs (163 atoms): 415 to 686 s each on 16 vCPUs (AMD EPYC, Intel Xeon)."]}